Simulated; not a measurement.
{"formula": "LaYAg2As4", "space_group": "P4mm", "property": "optical response and colour of a metal", "method": {"name": "r²SCAN", "program": "dft", "known_error": "In our tests on 21 metals, its reflectance near 633 nm missed the measured one by 4 percentage points in the median, but by 19 to 28 in copper, TiN and AuAl₂, and in an earlier test by 38 in VN."}, "notes": ["The spectrum is that of independent particles, without local fields or spin–orbit coupling. The free electrons' damping isn't calculated, but taken as 0.1 eV. The transitions between bands are smeared by 0.1 eV, and their lifetimes, which would smooth peaks and dips, are left out.", "A reflectance is a flat surface's at normal incidence, and the colour is that of its mirror reflection in daylight. They and ε are means over polarisations. The film is free-standing and has that mean ε, and the sunlight is AM1.5G. The sphere is far smaller than the wavelength, and a value for a range is a mean over photon energy. The dip is the lowest clear local minimum from 390 to 750 nm, and its place is only rough.", "r²SCAN puts the filled d bands of Ag too high, so any transitions from them begin too low, in a true metal by some tenths of an eV. r²SCAN misplaces the f levels of La, so the transitions from or to them are unreliable.", "The lowest plasmon is taken as the first energy at which ε₁ rises through zero with an ε₂ under 2, or under 5 if that zero is sharp. The strongest peak of energy loss can lie far higher. Over 8 eV ε₁ often grazes zero, so the plasmon can be many eV wide, and another zero could have counted. Its energy hasn't been tested against measurement."], "structure": {"cell": {"a": 4.019, "c": 10.688}, "sites": [["La", "1a", 0, 0, 0], ["Y", "1b", 0.5, 0.5, 0.454], ["Ag", "2c", 0.5, 0, 0.7196], ["As", "1a", 0, 0, 0.5419], ["As", "1b", 0.5, 0.5, 0.8958], ["As", "2c", 0.5, 0, 0.2354]], "relaxed_in": "r²SCAN", "starting_structure": "a calculated one from the Open Quantum Materials Database"}, "values": {"unscreened_plasma_energy_of_free_electrons_eV": 4.86, "least_unscreened_plasma_energy_over_polarisations_eV": 0.83, "polarisation_of_plasmon_and_onset": "across c", "lowest_plasmon_eV": 14.42, "interband_onset_eV": null, "reflectance_percent": {"450 nm": 40, "550 nm": 42, "633 nm": 43, "650 nm": 43}, "permittivity_at_633_nm": {"ε1": 6.2, "ε2": 12}, "dip_in_reflectance": {"wavelength_nm": 430, "reflectance_percent": 40}, "interband_ε2": {"0.5 eV": 24, "0.75 eV": 12, "1 eV": 11, "1.25 eV": 9.1, "1.5 eV": 8.0, "2 eV": 12, "3 eV": 12, "5 eV": 8.5}, "colour_CIELAB": {"L*": 71, "a*": 1, "b*": 2, "C*": 2}, "sunlight_absorbed_by_an_opaque_piece_percent": 48, "daylight_through_a_10_nm_film_percent": 35, "width_of_hyperbolic_range_eV": 1.1, "absorption_of_a_small_sphere_in_water_um2_per_um3": {"400 to 700 nm": 16, "700 to 1350 nm": 8.1}, "mean_interband_ε2_from_800_to_2500_nm": 11}, "ground_state": {"method": "r²SCAN", "program": "dft", "energy_above_hull_meV_per_atom": 44, "magnetic_order": "none"}, "notes_on_the_results": {"notes": ["The free electrons' plasma energy is 4.86 eV (5.9 across c and 0.8 along c). The plasmon is given for light polarised across c, where the crystal conducts best. That polarisation's ε₁ first rises through zero at 1.75 eV, but with an ε₂ of 9.2 that is too damped to count as a plasmon. The lowest zero that is sharp, or has little loss, is the plasmon at 14.42 eV.", "Up to 8 eV, the mean ε₂ of the transitions between bands has a local peak of 14 at 3.4 eV. For light polarised across c, the ε₂ of the transitions between bands is already over 1 at 0.3 eV, the lowest energy that is looked at, so no onset is given. A clear window, in which it stays under 1 just above the plasmon, is looked for only where the plasmon lies under 5 eV.", "Between 0.5 and 5 eV, a small sphere of it in water absorbs with its most prominent peak at 1.61 eV, where its cross-section for each volume is 15 μm² per μm³ and ε is −3.1 + 8.3i for the polarisation that absorbs most. By 5 eV that cross-section has risen further, to 58. The sphere's plasmon needs ε₁ near −3.5 and a small ε₂.", "From 0.3 eV, the lowest energy that is looked at, to 1.40 eV the crystal is hyperbolic: ε₁ is negative for one polarisation and positive for another, and in both larger in size than ε₂. The loss matters least at 0.68 eV, where ε is −71 + 27i across c and 20 + 6.0i along c. Its upper end is set by the negative ε₁, and just beyond it ε is −8.7 + 8.8i across c."]}, "run_times": {"this_property": ["r²SCAN single point with independent-particle optics (8 atoms, 324 k-points, 162-point k-mesh for the optics, 128 bands, k·p interpolation between the k-points): 2.8 min on 4 vCPUs (AMD EPYC)."]}}